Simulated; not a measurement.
{"formula": "Y2Hf4In3N3", "space_group": "C2/c", "property": "electric field gradients and quadrupole couplings", "method": {"name": "r²SCAN", "program": "dft", "known_error": "In our tests on 74 crystals, 83 quadrupole couplings of various elements lay typically 10% from the measured ones, and within 25% four times in five, though small ones can be far off."}, "notes": ["The gradients are for atoms at rest. Vzz is the tensor's principal value of largest size. A coupling is the size of eQVzz/h, for the isotope's tabulated quadrupole moment Q (Stone, IAEA, INDC(NDS)-0833, 2021). A site's number counts its element's sites in the structure's order.", "Spin–orbit coupling is left out, which can move the gradients at and beside Hf and In. In our tests it moved some heavy elements' by next to nothing, and Bi's in Bi₂Se₃ by over half."], "caution": "Some of these results are doubtful; see the notes after them.", "structure": {"cell": {"a": 10.117, "b": 5.84, "c": 14.993, "beta": 103.06}, "sites": [["Y", "8f", 0.0467, 0.0806, 0.9], ["Hf", "8f", 0.1086, 0.4073, 0.0768], ["Hf", "8f", 0.229, 0.4209, 0.4232], ["In", "4e", 0, 0.4948, 0.25], ["In", "8f", 0.2116, 0.1273, 0.2515], ["N", "4c", 0.25, 0.25, 0], ["N", "8f", 0.0865, 0.2591, 0.5]], "relaxed_in": "r²SCAN", "starting_structure": "a calculated one from the Open Quantum Materials Database"}, "values": {"sites": {"Y": {"Vzz_1e21_V_per_m2": 4.32, "asymmetry": 0.43}, "Hf1": {"Vzz_1e21_V_per_m2": 9.5, "asymmetry": 0.32, "isotope": "177Hf", "quadrupole_coupling_size_MHz": 774, "highest_NQR_line_MHz": 164}, "Hf2": {"Vzz_1e21_V_per_m2": 9.65, "asymmetry": 0.32, "isotope": "177Hf", "quadrupole_coupling_size_MHz": 787, "highest_NQR_line_MHz": 167}, "In1": {"Vzz_1e21_V_per_m2": -22.4, "asymmetry": 0.23, "Vzz_axis": "at 89° to its shortest bond (to In)", "isotope": "115In", "quadrupole_coupling_size_MHz": 418, "highest_NQR_line_MHz": 69.4}, "In2": {"Vzz_1e21_V_per_m2": -23.1, "asymmetry": 0.25, "Vzz_axis": "at 89° to its shortest bond (to In)", "isotope": "115In", "quadrupole_coupling_size_MHz": 430, "highest_NQR_line_MHz": 71.4}, "N1": {"Vzz_1e21_V_per_m2": 0.67, "asymmetry": 0.92, "isotope": "14N", "quadrupole_coupling_size_MHz": 0.33, "highest_NQR_line_MHz": 0.324}, "N2": {"Vzz_1e21_V_per_m2": -0.82, "asymmetry": 0.13, "isotope": "14N", "quadrupole_coupling_size_MHz": 0.404, "highest_NQR_line_MHz": 0.316}}}, "ground_state": {"method": "r²SCAN", "program": "dft", "energy_above_hull_meV_per_atom": 60, "magnetic_order": "none"}, "notes_on_the_results": {"notes": ["By Löwdin's projections, In1's p orbital along the axis of Vzz holds 1.07 electrons, and the two across it 0.68 each on average; In2's p orbital along the axis of Vzz holds 1.07 electrons, and the two across it 0.68 each on average. These counts move charge from anions to cations, so they compare only between sites with like neighbours, and to about 0.03 electron. In our tests such counts followed large changes of a gradient, but not always those of about 10%.", "At Y, Hf1, Hf2, N1 and N2, a coarser mesh of k-points may change the gradient by up to a quarter, or by 0.04 × 10²¹ V/m² where it is small.", "Where the asymmetry is near 1, Vzz's sign and axis say little."]}, "run_times": {"this_property": ["r²SCAN single point with electric field gradients, 2 runs (24 atoms): 70 s (225 k-points) and 2.0 min (484 k-points) on 16 vCPUs (Intel Xeon).", "r²SCAN single point (24 atoms, 225 k-points): 97 s on 16 vCPUs (Intel Xeon).", "Together these used 76 vCPU-minutes."]}}